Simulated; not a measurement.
{"material": "amorphous SiO₂/largely crystalline HfO₂ with an oxide layer of Gd", "family": "dipole layers between amorphous silica and largely crystalline hafnia", "design": {"dopant": "Gd", "codopant": null, "share": 50}, "added_cations_1e14_per_cm2": {"Gd": 7.26}, "method": "Learned potentials made this structure. NEP89 quenched the two films, and PET-MAD relaxed them, and then, with every mass set to 25 u, melted the middle of the stack at 5000 K, held it at 3200 K for 4.5 ps, cooled it to 1400 K in 9 ps and then to 100 K, and relaxed it. r²SCAN in VASP at 420 eV (PAW, Γ point, dipole correction) then relaxed it for up to 12 steps, towards 0.12 eV/Å. Atoms tagged 0 stayed where the potentials put them, and those tagged 2 moved as one body. A threshold shift is the vacuum step of a blank, which is the same stack with a layer of HfO₂, less this stack's. The learned potential is poor for open 4f shells, so it melted Y in place of Gd, and only the DFT relaxation tells the two apart. There Gd is trivalent, with its 4f electrons held in the core, so their levels are left out of the gap. Our DFT code has no PAW file of Eu, Gd or Yb with 4f in the core, so VASP calculated these cells. The undoped ones are our DFT code's.", "check_against_measurements": "This method missed its check: for six elements, differences between mean shifts were 0.32 V off, where 0.25 was allowed and predicting no change gives 0.44. That supports a large change's direction, and not its size. The other quantities are unchecked. Measured with Gd alone, in other stacks: about −0.35 V from a cap of unknown dose, though +0.11 V without the gate's silicon overlayer (Caraveo-Frescas et al., Applied Physics Letters, 2012).", "limits": "There is no silicon channel, gate metal or fixed charge, and the layer was put at the interface by hand. The potentials have no explicit long-range electrostatics. PET-MAD's energies favour large dipoles more than r²SCAN's do, so it probably exaggerates differences between layers. The slab's free faces can set its gap. The melt's height is fixed by an assumed volume for each oxide, which the added thickness mostly repeats.", "note": "This is one small glass. Its step scatters from glass to glass by 0.6 to 1.2 V, depending on the layer, so only the mean of many is a prediction. A state's shares are of its weight inside VASP's PAW spheres, and another division would give other shares.", "zero_of_the_shifts": "The blank only adds HfO₂ to HfO₂, which should shift nothing, yet its vacuum step lies 0.26 ± 0.05 V from that of the stack with no layer, for an unknown cause. So the zero of these shifts is unsure by about that much, and those from the blank were mostly more negative than the measured ones.", "threshold_shift_of_all_cells_V": {"mean": -0.396, "standard_error": 0.07, "cells": 127, "mean_from_the_stack_with_no_layer": -0.132}, "r2SCAN": {"vacuum_step_hafnia_less_silica_eV": -1.871, "slab_gap_eV": 3.792, "highest_filled_state_shares": {"O": 0.95, "Si": 0.01, "Hf": 0.0, "Gd": 0.05}, "lowest_empty_state_shares": {"O": 0.14, "Si": 0.0, "Hf": 0.86, "Gd": 0.0}, "threshold_shift_V": 0.726, "largest_force_left_eV_per_angstrom": 0.081, "dopants": {"Gd": {"effective_coordination_number": 4.77, "oxygen_bond_angstrom": 2.257, "share_of_its_oxygens_on_Si": 0.47, "share_of_its_oxygens_on_Hf": 0.6}}, "Si_O_Si_bridges": 41, "oxygens_on_one_Si": 14, "O_O_bonds": 0}, "structure_from_the_learned_potentials": {"cell_angstrom": [10.5, 10.5, 29.0], "elements": "O O O O O O O O O Si O O Si Si O Si Si Si O O O O O O O Si O O O O O Si O O O O O O O O O O Si Si Si O Si O O O Si O O O Si Si O O Si Si Si O Si O Si Si O O Si O Si Si O Hf O O Hf Hf Hf O O Hf Hf O O O O Hf O O O O Hf Hf Hf Hf Hf O O O O Hf Hf O O O Hf O Hf O O O Hf Hf O O Hf O O Hf O Hf O O O Hf Hf O O O O O O Hf O O O O O O O O O O Gd O Gd O O O O Gd Gd O Gd Gd O O Gd Gd O O O O", "tags": "01101110110101000101001000100111001000011100110111111101000100000100111121112212122111121122111111222112222212221121222222121221111122122212111111111111111111111111", "positions_angstrom": [[2.528, 2.356, 7.694], [0.946, 9.076, 9.979], [10.027, 0.71, 10.336], [9.384, 2.866, 5.421], [4.821, 0.444, 13.669], [7.438, 4.512, 11.44], [8.874, 3.945, 14.296], [5.701, 1.542, 8.079], [4.582, 1.93, 10.47], [2.345, 8.179, 9.761], [9.777, 0.232, 5.69], [9.977, 5.086, 12.064], [1.121, 2.605, 8.468], [9.787, 3.808, 13.018], [4.651, 5.591, 5.151], [5.046, 5.304, 8.305], [5.757, 1.38, 6.466], [9.964, 9.774, 9.693], [10.267, 6.33, 7.506], [7.834, 7.014, 14.489], [6.161, 8.542, 7.808], [0.676, 4.146, 8.311], [2.624, 7.321, 11.103], [8.3, 8.687, 6.139], [2.06, 7.514, 8.292], [2.782, 2.344, 6.075], [2.446, 1.07, 12.71], [6.246, 7.569, 5.366], [6.214, 5.723, 7.274], [8.743, 9.109, 10.603], [3.469, 2.19, 14.979], [8.685, 5.501, 11.167], [2.756, 3.814, 5.387], [6.211, 10.37, 5.992], [7.156, 2.324, 10.109], [10.495, 1.789, 7.626], [9.468, 9.701, 8.145], [2.093, 6.323, 5.982], [4.251, 1.66, 5.853], [3.785, 8.953, 9.364], [1.424, 2.445, 10.054], [6.144, 8.755, 10.424], [6.706, 8.83, 6.312], [8.045, 3.649, 6.007], [1.812, 9.737, 16.422], [2.524, 10.296, 15.063], [3.29, 5.213, 5.97], [3.281, 4.389, 16.454], [6.378, 2.542, 12.771], [4.951, 6.633, 9.25], [3.272, 0.851, 14.071], [5.411, 4.016, 9.185], [6.985, 0.365, 11.866], [8.162, 6.868, 11.77], [1.117, 7.121, 7.02], [6.324, 0.972, 13.235], [1.428, 1.684, 5.426], [7.371, 4.934, 5.179], [9.78, 4.975, 8.272], [7.45, 2.909, 11.574], [6.162, 5.963, 5.668], [6.855, 2.518, 6.031], [9.676, 9.382, 6.574], [8.59, 4.231, 7.447], [10.389, 1.69, 5.994], [5.248, 8.247, 9.155], [3.717, 4.89, 7.5], [0.492, 8.458, 6.329], [7.325, 9.358, 11.315], [9.146, 5.492, 9.65], [5.672, 2.416, 9.426], [7.149, 7.127, 13.027], [3.555, 9.019, 23.849], [3.488, 4.122, 18.576], [7.212, 3.077, 16.568], [5.333, 5.416, 18.105], [1.806, 2.619, 23.419], [1.807, 7.868, 23.416], [2.165, 3.9, 14.822], [7.058, 6.578, 23.785], [3.611, 2.645, 20.017], [3.555, 5.204, 22.318], [5.306, 7.867, 23.417], [1.728, 0.215, 17.785], [8.664, 0.422, 18.062], [5.077, 2.883, 18.068], [7.07, 5.379, 20.161], [0.06, 10.454, 22.318], [0.046, 0.601, 19.995], [9.011, 2.627, 12.067], [0.054, 3.769, 23.842], [5.305, 9.334, 22.029], [2.033, 1.348, 19.664], [5.239, 1.425, 19.673], [5.279, 6.859, 19.673], [10.309, 9.688, 18.346], [6.992, 4.061, 18.372], [7.363, 8.953, 16.409], [0.057, 6.58, 23.785], [3.558, 1.329, 23.791], [1.807, 4.083, 22.027], [6.978, 9.35, 18.401], [3.113, 6.512, 16.313], [8.809, 9.338, 22.025], [1.809, 1.356, 21.837], [8.81, 6.609, 21.831], [8.806, 2.617, 23.412], [0.057, 9.021, 23.843], [8.605, 1.576, 19.728], [7.054, 3.768, 23.838], [5.303, 1.355, 21.831], [7.058, 1.328, 23.782], [8.609, 6.705, 19.7], [1.964, 6.987, 19.806], [5.306, 6.606, 21.833], [0.748, 3.128, 13.244], [5.305, 2.618, 23.412], [8.806, 4.086, 22.024], [8.812, 1.358, 21.829], [0.056, 5.203, 22.317], [1.809, 6.605, 21.833], [7.057, 10.451, 22.316], [6.976, 7.97, 20.039], [3.556, 3.77, 23.844], [2.063, 5.998, 14.736], [7.056, 5.203, 22.317], [3.556, 10.452, 22.322], [10.461, 5.685, 20.017], [5.636, 0.382, 17.919], [7.114, 0.831, 14.661], [3.598, 5.375, 20.185], [3.589, 0.179, 20.162], [1.809, 9.332, 22.025], [8.808, 7.87, 23.413], [7.038, 0.174, 20.158], [3.556, 6.578, 23.789], [0.057, 1.328, 23.788], [5.304, 4.084, 22.022], [4.703, 6.812, 15.262], [7.057, 9.019, 23.842], [6.892, 2.691, 19.874], [9.054, 3.158, 18.601], [0.716, 8.445, 19.545], [5.594, 7.958, 17.956], [0.129, 4.508, 17.984], [3.205, 4.344, 12.995], [2.991, 2.834, 11.414], [1.636, 3.101, 18.676], [0.515, 3.516, 16.005], [9.757, 0.616, 14.162], [5.692, 6.615, 12.723], [3.595, 6.46, 12.918], [6.592, 6.844, 16.34], [0.18, 9.437, 16.299], [9.098, 2.317, 15.598], [5.538, 1.761, 16.238], [8.276, 5.678, 17.871], [7.294, 8.79, 12.884], [8.599, 9.355, 14.796], [0.216, 1.094, 12.258], [2.518, 8.353, 16.777], [8.865, 8.312, 18.474], [3.636, 7.936, 19.841], [2.064, 5.856, 18.105]]}, "structure_after_r2SCAN": {"cell_angstrom": [10.5, 10.5, 29.0], "elements": "O O O O O O O O O Si O O Si Si O Si Si Si O O O O O O O Si O O O O O Si O O O O O O O O O O Si Si Si O Si O O O Si O O O Si Si O O Si Si Si O Si O Si Si O O Si O Si Si O Hf O O Hf Hf Hf O O Hf Hf O O O O Hf O O O O Hf Hf Hf Hf Hf O O O O Hf Hf O O O Hf O Hf O O O Hf Hf O O Hf O O Hf O Hf O O O Hf Hf O O O O O O Hf O O O O O O O O O O Gd O Gd O O O O Gd Gd O Gd Gd O O Gd Gd O O O O", "tags": "01101110110101000101001000100111001000011100110111111101000100000100111121112212122111121122111111222112222212221121222222121221111122122212111111111111111111111111", "positions_angstrom": [[2.528, 2.356, 7.694], [1.001, 9.197, 9.955], [9.927, 0.778, 10.232], [9.384, 2.866, 5.421], [4.941, 0.38, 13.594], [7.506, 4.505, 11.518], [9.007, 3.826, 14.313], [5.701, 1.542, 8.079], [4.739, 1.836, 10.51], [2.354, 8.227, 9.736], [9.777, 0.232, 5.69], [10.02, 5.11, 12.131], [1.121, 2.605, 8.468], [9.885, 3.758, 13.006], [4.651, 5.591, 5.151], [5.046, 5.304, 8.305], [5.757, 1.38, 6.466], [9.986, 9.818, 9.661], [10.267, 6.33, 7.506], [7.886, 6.856, 14.282], [6.161, 8.542, 7.808], [0.676, 4.146, 8.311], [2.586, 7.364, 11.076], [8.3, 8.687, 6.139], [2.06, 7.514, 8.292], [2.782, 2.344, 6.075], [2.566, 0.955, 12.552], [6.246, 7.569, 5.366], [6.214, 5.723, 7.274], [8.849, 9.081, 10.615], [3.49, 2.054, 14.84], [8.75, 5.483, 11.187], [2.756, 3.814, 5.387], [6.211, 10.37, 5.992], [7.247, 2.396, 10.06], [10.495, 1.789, 7.626], [9.468, 9.701, 8.145], [2.093, 6.323, 5.982], [4.251, 1.66, 5.853], [3.804, 8.968, 9.34], [1.422, 2.386, 10.042], [6.197, 8.755, 10.366], [6.706, 8.83, 6.312], [8.045, 3.649, 6.007], [1.917, 9.561, 16.247], [2.637, 10.124, 14.89], [3.29, 5.213, 5.97], [3.396, 4.219, 16.315], [6.495, 2.482, 12.76], [4.944, 6.631, 9.248], [3.357, 0.721, 13.922], [5.367, 4.002, 9.204], [7.112, 0.346, 11.771], [8.178, 6.886, 11.626], [1.117, 7.121, 7.02], [6.452, 0.895, 13.154], [1.428, 1.684, 5.426], [7.371, 4.934, 5.179], [9.78, 4.975, 8.272], [7.543, 2.898, 11.558], [6.162, 5.963, 5.668], [6.855, 2.518, 6.031], [9.676, 9.382, 6.574], [8.59, 4.231, 7.447], [10.389, 1.69, 5.994], [5.257, 8.244, 9.143], [3.717, 4.89, 7.5], [0.492, 8.458, 6.329], [7.395, 9.326, 11.246], [9.197, 5.418, 9.676], [5.742, 2.41, 9.426], [7.142, 7.079, 12.869], [3.613, 8.834, 23.609], [3.523, 3.928, 18.402], [7.212, 2.993, 16.381], [5.39, 5.239, 17.912], [1.864, 2.433, 23.178], [1.865, 7.682, 23.176], [2.248, 3.769, 14.706], [7.116, 6.393, 23.545], [3.66, 2.452, 19.818], [3.613, 5.018, 22.078], [5.364, 7.681, 23.177], [1.801, 0.066, 17.579], [8.748, 0.263, 17.798], [5.132, 2.713, 17.924], [7.135, 5.196, 19.954], [0.118, 10.268, 22.078], [0.092, 0.408, 19.768], [9.109, 2.622, 12.018], [0.112, 3.584, 23.602], [5.363, 9.148, 21.789], [2.086, 1.176, 19.46], [5.294, 1.245, 19.462], [5.33, 6.677, 19.46], [10.371, 9.516, 18.132], [7.037, 3.886, 18.196], [7.458, 8.736, 16.238], [0.115, 6.394, 23.545], [3.616, 1.144, 23.551], [1.865, 3.897, 21.787], [7.015, 9.156, 18.179], [3.229, 6.34, 16.21], [8.867, 9.152, 21.785], [1.867, 1.171, 21.597], [8.868, 6.423, 21.59], [8.864, 2.431, 23.171], [0.115, 8.836, 23.602], [8.66, 1.38, 19.489], [7.112, 3.582, 23.598], [5.361, 1.169, 21.591], [7.116, 1.142, 23.542], [8.664, 6.542, 19.492], [2.02, 6.826, 19.599], [5.364, 6.42, 21.593], [0.866, 3.086, 13.129], [5.363, 2.432, 23.172], [8.864, 3.901, 21.783], [8.87, 1.172, 21.589], [0.114, 5.017, 22.076], [1.867, 6.419, 21.593], [7.115, 10.266, 22.076], [7.021, 7.777, 19.814], [3.614, 3.585, 23.604], [2.09, 5.855, 14.706], [7.114, 5.018, 22.076], [3.614, 10.267, 22.082], [10.516, 5.524, 19.824], [5.712, 0.213, 17.719], [7.238, 0.695, 14.572], [3.658, 5.195, 19.977], [3.646, 0.008, 19.935], [1.867, 9.146, 21.785], [8.866, 7.684, 23.173], [7.118, -0.016, 19.927], [3.614, 6.392, 23.548], [0.115, 1.143, 23.548], [5.362, 3.899, 21.782], [4.758, 6.628, 15.068], [7.115, 8.834, 23.602], [6.966, 2.49, 19.657], [9.097, 2.945, 18.331], [0.79, 8.278, 19.315], [5.632, 7.778, 17.744], [0.166, 4.379, 17.749], [3.3, 4.274, 12.941], [3.088, 2.81, 11.319], [1.675, 2.932, 18.512], [0.651, 3.289, 15.865], [9.871, 0.504, 14.051], [5.691, 6.59, 12.531], [3.598, 6.416, 12.855], [6.681, 6.607, 16.136], [0.288, 9.229, 16.112], [9.173, 2.1, 15.57], [5.557, 1.633, 16.035], [8.351, 5.511, 17.702], [7.278, 8.748, 12.805], [8.735, 9.184, 14.638], [0.316, 1.031, 12.124], [2.636, 8.19, 16.614], [8.928, 8.171, 18.318], [3.696, 7.747, 19.628], [2.128, 5.68, 17.929]]}, "run_times": ["melt and quench of 2 cells with the learned potential PET-MAD, 64 runs (164 atoms): 2,354 to 4,982 s each on 4 vCPUs (AMD EPYC, Intel Xeon).", "r²SCAN relaxation in VASP, 128 runs (164 atoms): 1,077 to 14,718 s each on 16 vCPUs (AMD EPYC, Intel Xeon).", "HSE06 single point in VASP, 4 runs (164 atoms): 1,086 to 1,858 s each on 16 vCPUs (AMD EPYC)."]}